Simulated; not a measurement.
{"formula": "MnInO3", "space_group": "P6_3cm", "property": "refractive index and optical absorption", "method": {"name": "r²SCAN+U by independent particles, moved to HSE06's gap, without excitons, local fields, phonons or spin–orbit coupling", "program": "dft", "known_error": "We have no test on magnets, and in our tests on 54 other crystals with direct gaps over 1.2 eV, it missed the refractive index measured below the gap by 3% on average."}, "notes": ["Spin–orbit coupling, which is left out, may change the gap and this spectrum.", "The onsets share the error of HSE06's gap. In our tests on 44 magnetic insulators of 3d metals, HSE06 missed the measured gap, mostly an edge of absorption, by 0.7 eV on average, and was usually too wide.", "The remaining notes are on the crystal's structure and ground state.", "In our tests on oxides, the gap in r²SCAN with a U missed measured ones by 0.5 eV on average, and was about as often too wide as too narrow.", "r²SCAN+U can choose the wrong magnetic order, or give one to a crystal that really has none."], "caution": "Some of these results are doubtful; see the notes after them.", "structure": {"cell": {"a": 5.912, "c": 11.479}, "sites": [["Mn", "6c", 0.3347, 0, 0], ["In", "2a", 0, 0, 0.2281], ["In", "4b", "1/3", "2/3", 0.2633], ["O", "2a", 0, 0, 0.0259], ["O", "4b", "1/3", "2/3", 0.4832], ["O", "6c", 0.3098, 0, 0.8348], ["O", "6c", 0.3589, 0, 0.1646]], "relaxed_in": "r²SCAN+U (U = 1.7 eV on Mn)", "starting_structure": "a calculated one from the Materials Project"}, "values": {"refractive_index_at_long_wavelengths": 2.15, "electronic_permittivity": 4.63, "refractive_index_at_589_nm": 2.28, "refractive_index_at_589_nm_by_polarisation": {"across c": 2.26, "along c": 2.31}, "birefringence_at_long_wavelengths": 0.106, "birefringence_at_589_nm": 0.063, "abbe_number": null, "onset_of_direct_absorption_at_1_per_μm_eV": 2.5, "onset_above_band_gap_eV": 0.03, "onset_of_direct_absorption_at_10_per_μm_eV": 3.93, "direct_absorption_at_589_nm_per_μm": 0, "efficiency_of_an_ideal_solar_cell_0.5_μm_thick_by_direct_absorption_percent": 12.5}, "ground_state": {"method": "r²SCAN+U", "program": "dft", "energy_above_hull_meV_per_atom": 0, "magnetic_order": "ferrimagnetic", "kind_of_order_is_decided_in_this_method": false}, "notes_on_the_results": {"notes": ["Every transition is moved up by 1.30 eV, which makes the least direct gap 2.47 eV, as in HSE06. That is also its band gap, to within 0.02 eV.", "The transition across r²SCAN+U's least direct gap, at Γ, is weak: its Kane energy 2|p|²/m is 0.42 eV, as a mean over polarisations (0.63 across c and 0.01 along c). That is summed over the 2 transitions within about 0.03 eV of the lowest. The first transition at that point whose mean Kane energy is 1 eV or more lies 1.33 eV higher.", "Some polarisation reaches 1 per μm at 2.47 eV, and at 3.63 eV all of them do, a spread of 1.16 eV. By axis, it is first reached at 2.48 eV across c and 3.63 eV along c.", "Up to 9 eV, the mean ε₂, smoothed, has peaks of 1.2 at 2.7 eV, 2.3 at 4.1 eV and 4.9 at 6.2 eV.", "The mean index rises by 0.2874 from 656 to 486 nm, for an Abbe number of 4.5, which doesn't count, since the crystal absorbs at or near those wavelengths.", "Sunlight (AM1.5G) offers 6.6 mA/cm² above the band gap of 2.47 eV, of which a film 500 nm thick on a mirror, with no reflection at its front, absorbs 6.2. With only the radiative loss of a perfect absorber with that gap, a film's efficiency would be 12.5%. That is as uncertain as the absorption near the edge.", "The shift exceeds the gap that it corrects, so the strength of the absorption near the edge is uncertain. Where that absorption is strong, the index is uncertain too, even at long wavelengths. In a magnet one shift for all transitions is crude, and those within an ion's own shell, which colour many such crystals, are missing. Its magnetic order, with its orbitals, has less symmetry than the given structure, and so adds to any difference between polarisations. Domains, or warmth, would average that part out.", "The order of its spins splits polarisations that the given structure makes alike, so the spread of the onsets is unsure, and the birefringence may owe something to that order.", "The remaining notes are on the crystal's structure and ground state.", "The magnetic order is undecided, since the lowest states are too close to rank with confidence."]}, "run_times": {"this_property": ["HSE06 single point with band energies (30 atoms, 24 k-points, bands at 3 k-points, spin-polarised): 2.7 min on 16 vCPUs (AMD EPYC).", "r²SCAN+U single point with independent-particle optics, 2 runs (30 atoms, 192 k-points, spin-polarised): 3.4 min (1 k-point for the optics, 68 empty bands) and 43 min (110 empty bands) on 16 vCPUs (AMD EPYC).", "Together these used 13 vCPU-hours."]}}